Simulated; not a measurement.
{"formula": "SrMgCo(PO4)2", "space_group": "P-1", "property": "infrared spectrum", "method": {"name": "r²SCAN+U (U = 2.3 eV on Co), from the harmonic vibrations at Γ and the Born charges, with those charges from Berry phases, and with the electronic permittivity in HSE06", "program": "dft", "known_error": "In our tests of r²SCAN on 200 measured infrared and Raman lines of 41 crystals, half of the frequencies were within 1.6% and nine in ten within 7%, soft ones worst, but no intensity was compared with a measurement; none of those tests was on a magnet."}, "notes": ["In our tests HSE06's electronic permittivity was 5% below the measured one in MnO, and 7 to 25% below PBEsol+U's in four oxides.", "By symmetry, the optical modes are 39Ag, seen in Raman spectra alone; and 36Au, seen in infrared spectra alone.", "Only a few kinds of bond are examined in naming a mode's motion, so it may also stretch others.", "The lines are at their harmonic, transverse frequencies. Stability away from Γ wasn't calculated. Intensities are areas, averaged over directions and for a mole of the formula as it's written. A relative one has the largest as 100, and is null where symmetry forbids the line. Only the main shares of the kinetic energy are given.", "The remaining notes are on the crystal's structure and ground state.", "In our tests on oxides, the gap in r²SCAN with a U missed measured ones by 0.5 eV on average, and was about as often too wide as too narrow.", "r²SCAN+U can choose the wrong magnetic order, or give one to a crystal that really has none."], "caution": "Some of these results are doubtful; see the notes after them.", "values": {"infrared_active_lines": 36, "strongest_line_cm-1": 1102, "its_intensity_km_per_mol": 806, "total_intensity_km_per_mol": 8124, "highest_polar_longitudinal_frequency_cm-1": 1171, "lines": [{"frequency_cm-1": 80, "symmetry": "Ag", "relative_intensity": null, "raman_active": true, "kinetic_energy": "Sr 70%, O 20%"}, {"frequency_cm-1": 97, "symmetry": "Au", "relative_intensity": 4, "raman_active": false, "kinetic_energy": "Sr 61%, Co 17%, O 15%"}, {"frequency_cm-1": 114, "symmetry": "Ag", "relative_intensity": null, "raman_active": true, "kinetic_energy": "Sr 69%"}, {"frequency_cm-1": 118, "symmetry": "Au", "relative_intensity": 8, "raman_active": false, "kinetic_energy": "O 46%, Sr 33%"}, {"frequency_cm-1": 125, "symmetry": "Ag", "relative_intensity": null, "raman_active": true, "kinetic_energy": "O 47%, Sr 19%, P 17%"}, {"frequency_cm-1": 127, "symmetry": "Au", "relative_intensity": 12, "raman_active": false, "kinetic_energy": "Sr 38%, O 27%, Co 24%"}, {"frequency_cm-1": 128, "symmetry": "Ag", "relative_intensity": null, "raman_active": true, "kinetic_energy": "O 43%, Sr 19%"}, {"frequency_cm-1": 141, "symmetry": "Ag", "relative_intensity": null, "raman_active": true, "kinetic_energy": "O 39%, Co 31%"}, {"frequency_cm-1": 153, "symmetry": "Ag", "relative_intensity": null, "raman_active": true, "kinetic_energy": "Sr 48%, O 40%"}, {"frequency_cm-1": 153, "symmetry": "Au", "relative_intensity": 10, "raman_active": false, "kinetic_energy": "O 40%, Co 34%"}, {"frequency_cm-1": 156, "symmetry": "Ag", "relative_intensity": null, "raman_active": true, "kinetic_energy": "O 49%, Co 19%, Sr 17%"}, {"frequency_cm-1": 163, "symmetry": "Ag", "relative_intensity": null, "raman_active": true, "kinetic_energy": "O 39%, Co 37%"}, {"frequency_cm-1": 170, "symmetry": "Au", "relative_intensity": 18, "raman_active": false, "kinetic_energy": "Sr 50%, O 35%"}, {"frequency_cm-1": 176, "symmetry": "Au", "relative_intensity": 7, "raman_active": false, "kinetic_energy": "O 46%, Co 25%"}, {"frequency_cm-1": 181, "symmetry": "Au", "relative_intensity": 3, "raman_active": false, "kinetic_energy": "O 52%, Mg 23%"}, {"frequency_cm-1": 183, "symmetry": "Ag", "relative_intensity": null, "raman_active": true, "kinetic_energy": "O 37%, Sr 32%, Co 22%"}, {"frequency_cm-1": 194, "symmetry": "Ag", "relative_intensity": null, "raman_active": true, "kinetic_energy": "O 53%, P 17%"}, {"frequency_cm-1": 198, "symmetry": "Ag", "relative_intensity": null, "raman_active": true, "kinetic_energy": "O 38%, Co 38%"}, {"frequency_cm-1": 203, "symmetry": "Au", "relative_intensity": 11, "raman_active": false, "kinetic_energy": "O 74%", "motion": "turns PO₄ groups"}, {"frequency_cm-1": 211, "symmetry": "Au", "relative_intensity": 2, "raman_active": false, "kinetic_energy": "O 74%", "motion": "turns PO₄ groups"}, {"frequency_cm-1": 218, "symmetry": "Ag", "relative_intensity": null, "raman_active": true, "kinetic_energy": "O 76%", "motion": "turns PO₄ groups"}, {"frequency_cm-1": 221, "symmetry": "Ag", "relative_intensity": null, "raman_active": true, "kinetic_energy": "O 55%, Mg 31%"}, {"frequency_cm-1": 227, "symmetry": "Au", "relative_intensity": 17, "raman_active": false, "kinetic_energy": "O 60%"}, {"frequency_cm-1": 232, "symmetry": "Ag", "relative_intensity": null, "raman_active": true, "kinetic_energy": "O 72%, P 15%"}, {"frequency_cm-1": 239, "symmetry": "Au", "relative_intensity": 15, "raman_active": false, "kinetic_energy": "O 56%, Mg 23%"}, {"frequency_cm-1": 241, "symmetry": "Au", "relative_intensity": 19, "raman_active": false, "kinetic_energy": "O 56%, P 24%", "motion": "shifts PO₄ groups"}, {"frequency_cm-1": 254, "symmetry": "Ag", "relative_intensity": null, "raman_active": true, "kinetic_energy": "O 75%, P 20%"}, {"frequency_cm-1": 260, "symmetry": "Au", "relative_intensity": 5, "raman_active": false, "kinetic_energy": "O 78%", "motion": "turns PO₄ groups"}, {"frequency_cm-1": 269, "symmetry": "Ag", "relative_intensity": null, "raman_active": true, "kinetic_energy": "O 57%, Co 29%"}, {"frequency_cm-1": 271, "symmetry": "Au", "relative_intensity": 35, "raman_active": false, "kinetic_energy": "O 58%, Co 25%"}, {"frequency_cm-1": 278, "symmetry": "Ag", "relative_intensity": null, "raman_active": true, "kinetic_energy": "O 51%, Mg 25%"}, {"frequency_cm-1": 298, "symmetry": "Au", "relative_intensity": 8, "raman_active": false, "kinetic_energy": "O 82%", "motion": "turns PO₄ groups"}, {"frequency_cm-1": 300, "symmetry": "Ag", "relative_intensity": null, "raman_active": true, "kinetic_energy": "O 78%", "motion": "turns PO₄ groups"}, {"frequency_cm-1": 335, "symmetry": "Au", "relative_intensity": 23, "raman_active": false, "kinetic_energy": "Mg 52%, O 34%"}, {"frequency_cm-1": 340, "symmetry": "Ag", "relative_intensity": null, "raman_active": true, "kinetic_energy": "Mg 62%, O 32%"}, {"frequency_cm-1": 344, "symmetry": "Au", "relative_intensity": 6, "raman_active": false, "kinetic_energy": "O 66%, Co 25%"}, {"frequency_cm-1": 352, "symmetry": "Ag", "relative_intensity": null, "raman_active": true, "kinetic_energy": "O 71%, Co 19%", "motion": "stretches Co–O"}, {"frequency_cm-1": 369, "symmetry": "Au", "relative_intensity": 31, "raman_active": false, "kinetic_energy": "O 48%, Mg 48%"}, {"frequency_cm-1": 370, "symmetry": "Ag", "relative_intensity": null, "raman_active": true, "kinetic_energy": "O 56%, Mg 40%"}, {"frequency_cm-1": 430, "symmetry": "Ag", "relative_intensity": null, "raman_active": true, "kinetic_energy": "O 98%", "motion": "bends PO₄ groups"}, {"frequency_cm-1": 442, "symmetry": "Au", "relative_intensity": 7, "raman_active": false, "kinetic_energy": "O 94%", "motion": "bends PO₄ groups"}, {"frequency_cm-1": 452, "symmetry": "Ag", "relative_intensity": null, "raman_active": true, "kinetic_energy": "O 89%", "motion": "bends PO₄ groups"}, {"frequency_cm-1": 454, "symmetry": "Au", "relative_intensity": 1, "raman_active": false, "kinetic_energy": "O 96%", "motion": "bends PO₄ groups"}, {"frequency_cm-1": 467, "symmetry": "Ag", "relative_intensity": null, "raman_active": true, "kinetic_energy": "O 89%", "motion": "bends PO₄ groups"}, {"frequency_cm-1": 483, "symmetry": "Au", "relative_intensity": 7, "raman_active": false, "kinetic_energy": "O 72%, Mg 18%", "motion": "bends PO₄ groups"}, {"frequency_cm-1": 486, "symmetry": "Ag", "relative_intensity": null, "raman_active": true, "kinetic_energy": "O 70%, Mg 17%", "motion": "bends PO₄ groups"}, {"frequency_cm-1": 499, "symmetry": "Au", "relative_intensity": 1, "raman_active": false, "kinetic_energy": "O 83%", "motion": "bends PO₄ groups"}, {"frequency_cm-1": 549, "symmetry": "Au", "relative_intensity": 15, "raman_active": false, "kinetic_energy": "O 78%, P 21%", "motion": "bends PO₄ groups"}, {"frequency_cm-1": 560, "symmetry": "Ag", "relative_intensity": null, "raman_active": true, "kinetic_energy": "O 76%, P 22%", "motion": "bends PO₄ groups"}, {"frequency_cm-1": 560, "symmetry": "Au", "relative_intensity": 35, "raman_active": false, "kinetic_energy": "O 72%, P 25%", "motion": "bends PO₄ groups"}, {"frequency_cm-1": 569, "symmetry": "Ag", "relative_intensity": null, "raman_active": true, "kinetic_energy": "O 76%, P 23%", "motion": "bends PO₄ groups"}, {"frequency_cm-1": 573, "symmetry": "Au", "relative_intensity": 10, "raman_active": false, "kinetic_energy": "O 75%, P 22%", "motion": "bends PO₄ groups"}, {"frequency_cm-1": 580, "symmetry": "Au", "relative_intensity": 39, "raman_active": false, "kinetic_energy": "O 78%, P 18%", "motion": "bends PO₄ groups"}, {"frequency_cm-1": 586, "symmetry": "Ag", "relative_intensity": null, "raman_active": true, "kinetic_energy": "O 78%, P 19%", "motion": "bends PO₄ groups"}, {"frequency_cm-1": 592, "symmetry": "Ag", "relative_intensity": null, "raman_active": true, "kinetic_energy": "O 84%", "motion": "bends PO₄ groups"}, {"frequency_cm-1": 606, "symmetry": "Au", "relative_intensity": 19, "raman_active": false, "kinetic_energy": "O 78%, P 20%", "motion": "bends PO₄ groups"}, {"frequency_cm-1": 610, "symmetry": "Ag", "relative_intensity": null, "raman_active": true, "kinetic_energy": "O 76%, P 20%", "motion": "bends PO₄ groups"}, {"frequency_cm-1": 641, "symmetry": "Ag", "relative_intensity": null, "raman_active": true, "kinetic_energy": "O 74%, P 22%", "motion": "bends PO₄ groups"}, {"frequency_cm-1": 645, "symmetry": "Au", "relative_intensity": 9, "raman_active": false, "kinetic_energy": "O 76%, P 21%", "motion": "bends PO₄ groups"}, {"frequency_cm-1": 920, "symmetry": "Au", "relative_intensity": 13, "raman_active": false, "kinetic_energy": "O 95%", "motion": "stretches P–O"}, {"frequency_cm-1": 923, "symmetry": "Ag", "relative_intensity": null, "raman_active": true, "kinetic_energy": "O 94%", "motion": "stretches P–O"}, {"frequency_cm-1": 943, "symmetry": "Ag", "relative_intensity": null, "raman_active": true, "kinetic_energy": "O 60%, P 40%", "motion": "stretches P–O antisymmetrically"}, {"frequency_cm-1": 952, "symmetry": "Au", "relative_intensity": 95, "raman_active": false, "kinetic_energy": "O 67%, P 32%", "motion": "stretches P–O antisymmetrically"}, {"frequency_cm-1": 959, "symmetry": "Ag", "relative_intensity": null, "raman_active": true, "kinetic_energy": "O 95%", "motion": "stretches P–O"}, {"frequency_cm-1": 964, "symmetry": "Au", "relative_intensity": 81, "raman_active": false, "kinetic_energy": "O 71%, P 29%", "motion": "stretches P–O"}, {"frequency_cm-1": 968, "symmetry": "Au", "relative_intensity": 61, "raman_active": false, "kinetic_energy": "O 76%, P 24%", "motion": "stretches P–O"}, {"frequency_cm-1": 984, "symmetry": "Au", "relative_intensity": 97, "raman_active": false, "kinetic_energy": "O 60%, P 40%", "motion": "stretches P–O antisymmetrically"}, {"frequency_cm-1": 996, "symmetry": "Ag", "relative_intensity": null, "raman_active": true, "kinetic_energy": "O 60%, P 40%", "motion": "stretches P–O antisymmetrically"}, {"frequency_cm-1": 1013, "symmetry": "Ag", "relative_intensity": null, "raman_active": true, "kinetic_energy": "O 65%, P 35%", "motion": "stretches P–O antisymmetrically"}, {"frequency_cm-1": 1057, "symmetry": "Ag", "relative_intensity": null, "raman_active": true, "kinetic_energy": "O 56%, P 43%", "motion": "stretches P–O antisymmetrically"}, {"frequency_cm-1": 1058, "symmetry": "Au", "relative_intensity": 99, "raman_active": false, "kinetic_energy": "O 56%, P 44%", "motion": "stretches P–O antisymmetrically"}, {"frequency_cm-1": 1080, "symmetry": "Ag", "relative_intensity": null, "raman_active": true, "kinetic_energy": "O 59%, P 41%", "motion": "stretches P–O antisymmetrically"}, {"frequency_cm-1": 1083, "symmetry": "Au", "relative_intensity": 85, "raman_active": false, "kinetic_energy": "O 59%, P 41%", "motion": "stretches P–O antisymmetrically"}, {"frequency_cm-1": 1102, "symmetry": "Au", "relative_intensity": 100, "raman_active": false, "kinetic_energy": "O 59%, P 41%", "motion": "stretches P–O antisymmetrically"}, {"frequency_cm-1": 1150, "symmetry": "Ag", "relative_intensity": null, "raman_active": true, "kinetic_energy": "O 57%, P 43%", "motion": "stretches P–O antisymmetrically"}]}, "structure": {"cell": {"a": 5.5, "b": 6.748, "c": 9.223, "alpha": 110.5, "beta": 101.31, "gamma": 97.89}, "sites": [["Sr", "2i", 0.241, 0.199, 0.4428], ["Mg", "2i", 0.496, 0.4036, 0.1549], ["Co", "2i", 0.1348, 0.8503, 0.0568], ["P", "2i", 0.1101, 0.574, 0.2617], ["P", "2i", 0.3449, 0.0259, 0.8017], ["O", "2i", 0.1226, 0.4108, 0.0965], ["O", "2i", 0.1205, 0.9493, 0.8628], ["O", "2i", 0.1462, 0.4807, 0.7023], ["O", "2i", 0.1549, 0.8033, 0.2635], ["O", "2i", 0.2499, -0.0001, 0.6292], ["O", "2i", 0.3379, 0.5481, 0.3763], ["O", "2i", 0.4544, 0.1159, 0.1874], ["O", "2i", 0.4877, 0.2625, 0.9181]], "relaxed_in": "r²SCAN+U (U = 2.3 eV on Co)", "starting_structure": "a calculated one from the Materials Project"}, "ground_state": {"method": "r²SCAN+U", "program": "dft", "energy_above_hull_meV_per_atom": 9, "magnetic_order": "antiferromagnetic"}, "notes_on_the_results": {"notes": ["The second strongest line, at 1058 cm⁻¹, is 99% as strong as the strongest, so a small error could make them change places.", "The Born charges, as means over directions and each element's atoms, are 2.62 for Sr, 2.14 for Mg, 2.24 for Co, 3.43 for P and −1.73 for O. A line's dipole needn't follow from the mean Born charges, since their principal values run from −2.67 to −1.11 for O."]}, "run_times": {"this_property": ["r²SCAN+U finite-difference Γ-point phonons with their ground state (52 atoms, 3×3×3 k-mesh, spin-polarised): 57 min on 16 vCPUs (AMD EPYC).", "r²SCAN+U single point with Berry-phase polarisation, 79 runs (52 atoms, 3×3×3 k-mesh, spin-polarised): 33 s to 2.1 min each on 16 vCPUs, summing to 91 min.", "HSE06 single point (52 atoms, 8 k-points, spin-polarised): 38 min on 16 vCPUs (AMD EPYC).", "HSE06 DFPT permittivity and Born charges with their ground state (52 atoms, 8 k-points, further k-points of its own for the field's response, spin-polarised): 27 min on 32 vCPUs (Intel Xeon).", "Together these used 64 vCPU-hours."]}}